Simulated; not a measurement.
{"series": "A free film of tetragonal (P4₂/nmc) Hf0.5Zr0.5O2 with (110) faces, 2 layers of cations thick, at its crystal's own lattice, with both faces ended alike", "what_changes": "the ending", "about": "These values are gathered from the members' own records, and the series may have further members that aren't given here. A pair of members is compared in the methods that have both. The methods disagree on it if two put it in opposite orders, each by more than any stated margin, and it's otherwise too close to tell if one is within that margin. Signs are counted likewise. A percentage is null where the mean size is within the margin. Agreement between methods doesn't show that they're right.", "quantities": [{"quantity": "the film's gap, in eV", "methods_and_checks": [{"for": ["bare"], "about": "Single points, in VASP unless another code is named, on r²SCAN+rVV10 structures that the learned potential PET-MAD searched, at 0 K with static nuclei. One-shot HSE06 is HSE06's energy and levels on r²SCAN+rVV10's orbitals, without self-consistency. The crystals' ionisation energies in HSE06, one-shot or self-consistent, against 9 from photoemission on oxides and GaN: 7% off on average (our mark is 10%), and 3 are too large in size; the changes between them are 71% off (mark 50%), and 24 of 27 go the right way. This missed our marks. A search with twice the effort, from another seed, found a lower form, by over 0.02 J/m², in 0 of 40 bare films that keep their phase. The largest gain was 0.00 J/m², or 0% of their mean surface energy. The records give the forms so found, but a film with no such start may have missed as much. One-shot gaps are wider than self-consistent ones by 10% in TiO2, 32% in CeO2, and within 5% of them in our other compounds that had both."}, {"for": ["2 × (H2O taken up) on each face"], "about": "Single points, in VASP unless another code is named, on r²SCAN+rVV10 structures that the learned potential PET-MAD searched, at 0 K with static nuclei. One-shot HSE06 is HSE06's energy and levels on r²SCAN+rVV10's orbitals, without self-consistency. The crystals' ionisation energies in HSE06, one-shot or self-consistent, against 9 from photoemission on oxides and GaN: 7% off on average (our mark is 10%), and 3 are too large in size; the changes between them are 71% off (mark 50%), and 24 of 27 go the right way. This missed our marks. A search with twice the effort, from another seed, found a lower form, by over 0.02 J/m², in 3 of 34 films with an ending or moved ions that keep their phase. The largest gain was 0.09 J/m², or 8% of their mean surface energy. The records give the forms so found, but a film with no such start may have missed as much. With hydrogen on the faces, the levels depend on which of several nearly tied arrangements is lowest. In 33 of our first 94 watered films with several forms, those within 0.1 eV of each other differed by over 0.5 eV in the vacuum's step, and by up to 1.9 eV, or 30% of an ionisation energy. One-shot gaps are wider than self-consistent ones by 10% in TiO2, 32% in CeO2, and within 5% of them in our other compounds that had both."}, {"for": ["2 × (O replaced by 2 F) on each face"], "about": "Single points, in VASP unless another code is named, on r²SCAN+rVV10 structures that the learned potential PET-MAD searched, at 0 K with static nuclei. One-shot HSE06 is HSE06's energy and levels on r²SCAN+rVV10's orbitals, without self-consistency. The crystals' ionisation energies in HSE06, one-shot or self-consistent, against 9 from photoemission on oxides and GaN: 7% off on average (our mark is 10%), and 3 are too large in size; the changes between them are 71% off (mark 50%), and 24 of 27 go the right way. This missed our marks. A search with twice the effort, from another seed, found a lower form, by over 0.02 J/m², in 3 of 34 films with an ending or moved ions that keep their phase. The largest gain was 0.09 J/m², or 8% of their mean surface energy. The records give the forms so found, but a film with no such start may have missed as much. One-shot gaps are wider than self-consistent ones by 10% in TiO2, 32% in CeO2, and within 5% of them in our other compounds that had both."}], "members": [{"member": "bare", "note": "It keeps its phase only while its symmetry is held. The lowest form with which it passes our marks differs from those of the like films of HfO2 and ZrO2.", "r²SCAN+rVV10": 1.51, "one-shot HSE06": 2.65, "HSE06": 2.52}, {"member": "2 × (H2O taken up) on each face", "r²SCAN+rVV10": 4.84, "one-shot HSE06": 5.85, "HSE06": 5.62}, {"member": "2 × (O replaced by 2 F) on each face", "note": "It has left its phase, as it was cut.", "r²SCAN+rVV10": 4.69, "one-shot HSE06": 5.97, "HSE06": 5.88}], "agreement": {"margin": 0.05, "all methods": {"on_each_member's_sign": {"agree": 3, "disagree": 0}, "on_each_pair's_order": {"agree": 2, "disagree": 1}}, "one-shot HSE06 against r²SCAN+rVV10": {"on_each_member's_sign": {"agree": 3, "disagree": 0}, "on_each_pair's_order": {"agree": 2, "disagree": 1}, "mean_difference": 1.14, "mean_absolute_difference_as_percent_of_the_mean_size": 31.1, "mean_absolute_difference_in_changes_between_members_as_percent_of_their_mean_size": 8.1}, "HSE06 against r²SCAN+rVV10": {"on_each_member's_sign": {"agree": 3, "disagree": 0}, "on_each_pair's_order": {"agree": 2, "disagree": 1}, "mean_difference": 0.993, "mean_absolute_difference_as_percent_of_the_mean_size": 27.0, "mean_absolute_difference_in_changes_between_members_as_percent_of_their_mean_size": 12.3}}}, {"quantity": "the crystal's ionisation energy through the film's faces, as their mean, in eV", "methods_and_checks": [{"for": ["bare"], "about": "Single points, in VASP unless another code is named, on r²SCAN+rVV10 structures that the learned potential PET-MAD searched, at 0 K with static nuclei. One-shot HSE06 is HSE06's energy and levels on r²SCAN+rVV10's orbitals, without self-consistency. The crystals' ionisation energies in HSE06, one-shot or self-consistent, against 9 from photoemission on oxides and GaN: 7% off on average (our mark is 10%), and 3 are too large in size; the changes between them are 71% off (mark 50%), and 24 of 27 go the right way. This missed our marks. A search with twice the effort, from another seed, found a lower form, by over 0.02 J/m², in 0 of 40 bare films that keep their phase. The largest gain was 0.00 J/m², or 0% of their mean surface energy. The records give the forms so found, but a film with no such start may have missed as much. One-shot gaps are wider than self-consistent ones by 10% in TiO2, 32% in CeO2, and within 5% of them in our other compounds that had both."}, {"for": ["2 × (H2O taken up) on each face"], "about": "Single points, in VASP unless another code is named, on r²SCAN+rVV10 structures that the learned potential PET-MAD searched, at 0 K with static nuclei. One-shot HSE06 is HSE06's energy and levels on r²SCAN+rVV10's orbitals, without self-consistency. The crystals' ionisation energies in HSE06, one-shot or self-consistent, against 9 from photoemission on oxides and GaN: 7% off on average (our mark is 10%), and 3 are too large in size; the changes between them are 71% off (mark 50%), and 24 of 27 go the right way. This missed our marks. A search with twice the effort, from another seed, found a lower form, by over 0.02 J/m², in 3 of 34 films with an ending or moved ions that keep their phase. The largest gain was 0.09 J/m², or 8% of their mean surface energy. The records give the forms so found, but a film with no such start may have missed as much. With hydrogen on the faces, the levels depend on which of several nearly tied arrangements is lowest. In 33 of our first 94 watered films with several forms, those within 0.1 eV of each other differed by over 0.5 eV in the vacuum's step, and by up to 1.9 eV, or 30% of an ionisation energy. One-shot gaps are wider than self-consistent ones by 10% in TiO2, 32% in CeO2, and within 5% of them in our other compounds that had both."}, {"for": ["2 × (O replaced by 2 F) on each face"], "about": "Single points, in VASP unless another code is named, on r²SCAN+rVV10 structures that the learned potential PET-MAD searched, at 0 K with static nuclei. One-shot HSE06 is HSE06's energy and levels on r²SCAN+rVV10's orbitals, without self-consistency. The crystals' ionisation energies in HSE06, one-shot or self-consistent, against 9 from photoemission on oxides and GaN: 7% off on average (our mark is 10%), and 3 are too large in size; the changes between them are 71% off (mark 50%), and 24 of 27 go the right way. This missed our marks. A search with twice the effort, from another seed, found a lower form, by over 0.02 J/m², in 3 of 34 films with an ending or moved ions that keep their phase. The largest gain was 0.09 J/m², or 8% of their mean surface energy. The records give the forms so found, but a film with no such start may have missed as much. One-shot gaps are wider than self-consistent ones by 10% in TiO2, 32% in CeO2, and within 5% of them in our other compounds that had both."}], "members": [{"member": "bare", "note": "It keeps its phase only while its symmetry is held. The lowest form with which it passes our marks differs from those of the like films of HfO2 and ZrO2.", "r²SCAN+rVV10": 8.74, "one-shot HSE06": 9.45, "HSE06": 9.5}, {"member": "2 × (H2O taken up) on each face", "r²SCAN+rVV10": 5.91, "one-shot HSE06": 6.61, "HSE06": 6.59}, {"member": "2 × (O replaced by 2 F) on each face", "note": "It has left its phase, as it was cut."}], "agreement": {"margin": 0.05, "all methods": {"on_each_member's_sign": {"agree": 2, "disagree": 0}, "on_each_pair's_order": {"agree": 1, "disagree": 0}}, "one-shot HSE06 against r²SCAN+rVV10": {"on_each_member's_sign": {"agree": 2, "disagree": 0}, "on_each_pair's_order": {"agree": 1, "disagree": 0}, "mean_difference": 0.705, "mean_absolute_difference_as_percent_of_the_mean_size": 9.6, "mean_absolute_difference_in_changes_between_members_as_percent_of_their_mean_size": 0.4}, "HSE06 against r²SCAN+rVV10": {"on_each_member's_sign": {"agree": 2, "disagree": 0}, "on_each_pair's_order": {"agree": 1, "disagree": 0}, "mean_difference": 0.72, "mean_absolute_difference_as_percent_of_the_mean_size": 9.8, "mean_absolute_difference_in_changes_between_members_as_percent_of_their_mean_size": 2.8}}}, {"quantity": "the mean surface stress, in N/m", "methods_and_checks": [{"for": ["bare"], "about": "Single points, in VASP unless another code is named, on r²SCAN+rVV10 structures that the learned potential PET-MAD searched, at 0 K with static nuclei. One-shot HSE06 is HSE06's energy and levels on r²SCAN+rVV10's orbitals, without self-consistency. It hasn't been checked against measurements. A search with twice the effort, from another seed, found a lower form, by over 0.02 J/m², in 0 of 40 bare films that keep their phase. The largest gain was 0.00 J/m², or 0% of their mean surface energy. The records give the forms so found, but a film with no such start may have missed as much."}, {"for": ["2 × (H2O taken up) on each face", "2 × (O replaced by 2 F) on each face"], "about": "Single points, in VASP unless another code is named, on r²SCAN+rVV10 structures that the learned potential PET-MAD searched, at 0 K with static nuclei. One-shot HSE06 is HSE06's energy and levels on r²SCAN+rVV10's orbitals, without self-consistency. It hasn't been checked against measurements. A search with twice the effort, from another seed, found a lower form, by over 0.02 J/m², in 3 of 34 films with an ending or moved ions that keep their phase. The largest gain was 0.09 J/m², or 8% of their mean surface energy. The records give the forms so found, but a film with no such start may have missed as much."}], "members": [{"member": "bare", "note": "It keeps its phase only while its symmetry is held. The lowest form with which it passes our marks differs from those of the like films of HfO2 and ZrO2.", "r²SCAN+rVV10": 4.26}, {"member": "2 × (H2O taken up) on each face", "r²SCAN+rVV10": -0.72}, {"member": "2 × (O replaced by 2 F) on each face", "note": "It has left its phase, as it was cut."}]}]}